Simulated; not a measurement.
{"subject": "A step of wet etching: the Si–H bond of Si(BH₃⁻)(SiH₃)(OH)–H, attacked in water by peracetic acid, as an oxidant, with 3 further water molecules", "context": "The cluster is a free molecule that stands for one site of silicon with boron, with no lattice to hold it. The etchant is met in mixtures of HF, H₂O₂ and acetic acid. Clusters and etchants are crossed systematically, so this needn't be a workable etch, and one step's rate isn't a film's etch rate.", "cluster_smiles": "[BH3-][Si:1](O)([SiH3])[H:2]", "etchant_smiles": "[OH:3][O:4]C(C)=O", "numbered_atoms": "1 is the centre, 2 leaves it, and 3 or an atom like it attacks, and parts from 4. Protons on N, O, S and halogens are free to move, so the names are of the starting forms.", "total_charge": -1, "method": {"search": "A learned potential (OrbMol-v2), with a correction for the solvent that we fitted to DFT, searched at random for the complexes, intermediates and saddles, with protons passing directly or by way of the other molecules. It kept only paths on which the named etchant breaks the named bond, though a water may bind the centre too, and which leave the cluster's other bonds whole. So an attack by another of the molecules, on another bond or on a capping group may be faster. Most of that search ran on a quicker network that we taught to copy the potential, which then refined the lowest. A further search sought only a 1,2-shift, in which the oxidant's O binds one end of the bond, and the other end moves on to it as the oxidant splits. All structures are closed shells, so no path by way of radicals, or of the solid's own electrons and holes, was searched.", "structures_and_vibrations": "B3LYP-D4 in PySCF, in a C-PCM continuum of water with SMD's radii (but at least 2 Å for metals), then converged the lowest candidates, followed each saddle downhill to both its ends by relaxations in short steps, and gave the vibrations, by differences of its forces. Its basis is def2-SVP on H to F, and def2-TZVP on heavier atoms without the main groups' f functions, with diffuse functions on N, chalcogens and halogens. Every structure, vibration and energy here is from DFT or beyond. ", "energies": "Final energies are single points by PySCF, in the def2-TZVPD basis with density fitting, in SMD's continuum of water at 25 °C, with SMD18's radii for Br and I and at least 2 Å for each metal. Elements past Kr have def2's scalar-relativistic core potentials, and there is no other relativity, no spin–orbit coupling and no counterpoise correction. The second continuum is C-PCM, with 1.2 times the van der Waals radii (1.32 Å for H, and at least 2.4 Å for metals) and no surface tensions. The values in a vacuum are on the same structures. There most ions with two or more negative charges don't bind their last electrons, which only the basis holds in. CCSD(T) is a composite estimate of its basis limit in a vacuum, with ωB97M-V's solvation energy added: Hartree–Fock in quadruple zeta, MP2's correlation extrapolated from triple and quadruple zeta (both by PySCF), and Psi4's DLPNO-CCSD(T) less its local MP2 in triple zeta, with its normal cut-offs, but for a tight one on pairs and looser ones on triples. The bases are jun-cc-pV(n+d)Z for H, B to F and Al to Cl, cc-pwCVnZ for the d block, and aug-cc-pwCVnZ less its highest diffuse shell for the heavier p block, with core potentials from Cu on. The d block's outer cores and the heavier p block's d shells are correlated, and other cores are frozen. On 14 small reactions of ours, the local approximation was 0.014 eV (0.6% of their mean size) from canonical CCSD(T) on average, and at most 0.04 eV (3%), and bound every complex a little too weakly.", "charges_and_bond_orders": "Charges, Wiberg's bond orders (both in intrinsic atomic orbitals) and frontier levels are ωB97M-V's in SMD. Atoms are numbered by their lines in that point's own structure, and angles are in degrees.", "free_energies": "A free energy adds to each method's energy the zero-point and thermal terms of a rigid rotor and harmonic oscillator, with Grimme's free-rotor entropy for soft modes, at 1 mol/L. Each state is the lowest arrangement that was found for it, with no symmetry number or entropy of conformers, so values are for one bond. Changes of conformer and of hydrogen bonds, the moves of protons away from an intermediate's centre or within the reactants' and products' complexes, and a metal's uptake of water are all taken to be fast.", "barriers_and_rates": "The barrier is the largest rise in free energy along the path, from the separate reactants, their complex, or any intermediate that is reached before that rise's top. B3LYP-D4, with estimated thermal terms, judges which minima off the path are so reached. But where such a minimum seemed deep enough to raise the barrier, and its way in lay within about 30 kJ/mol of that top, ωB97M-V at 25 °C settles it for all methods. Every method's barrier is along the path that is lowest by ωB97M-V, which needn't be its own lowest. Rates are Eyring's, with no tunnelling or recrossing. The continuum is that of pure water at 25 °C at every temperature, which is a rough stand-in for a hot or concentrated bath, and its own entropy is counted in the energy. Bringing molecules together costs a gas's entropy here, so a barrier from the separate reactants probably grows too fast with temperature, by roughly 15 kJ/mol in 100 K, and these rates give no reliable activation energy."}, "known_errors": "These calculations missed their check against measurements, in every method. On 31 measured rates of molecules in water, ωB97M-V's barriers are 13 kJ/mol (17%) off on average, which is over a hundredfold in rate. It orders 49 of 53 clearly different pairs of molecules' rates rightly, but its differences are about as far off as the measured ones are large. Against 19 etch rates of Si, Ge and their compounds, each taken as one site's barrier, it's 27 kJ/mol (30%) off, and orders only 16 of 21 clear pairs rightly, so it doesn't predict selectivities. Its 22 activation energies are 30 kJ/mol (51%) too low on average. No molecule tested an oxidation, fluoride's attack on Si, or any bond of Si or Ge but Si–O, and nothing tested HfO₂, ZrO₂, a low-k film or any III–V compound but AlN. For Si–Si and Si–H bonds, ωB97M-V's barriers are 4 kJ/mol (5%) off on average against five etch rates of silicon, in baths with no oxidant. In our oxidations by peroxides, ωB97M-V is on average 14 kJ/mol (about 12% of the barrier) above CCSD(T) at 100 highest saddles whose O–O is over 1.7 Å, by up to 49, but on average level with it at 292 shorter ones. So a barrier with a long O–O is probably too high, and its choice between two mechanisms with unlike O–O lengths is unreliable. The products' complex is the lowest oxidised form that was found, which may lie further steps beyond the last saddle. In our own tests, three new searches in place of the one, with an earlier and less thorough way of following them up, moved 102 barriers by 4 kJ/mol (6%) on average, 13 of them by over 10, and by at most 26. Converging and vibrating the structures again in a triple-zeta basis on every atom moved 21 smaller cases' barriers by 1.2 kJ/mol (1.4%) on average, and by at most 4. The forces leave out the grid's response. Adding it, on a finer grid, moved 34 structures' free energies by 0.3 kJ/mol on average (0.4% of a typical barrier), and by at most 3.", "separate_reactants": {"about": "The zero of every level is the cluster alone at 1 mol/L, and the etchant together with its waters at 1 mol/L, each in the continuum.", "cluster": {"centre": "Si2", "centre's_charge": 0.83, "centre's_neighbours": [{"atoms": "Si2–H8", "group": "H, which leaves", "length_ang": 1.51, "bond_order": 0.88, "charge": -0.21}, {"atoms": "Si2–B1", "group": "BH₃", "length_ang": 1.994, "bond_order": 1.03, "charge": -0.74, "angle_from_the_leaving_atom": 116}, {"atoms": "Si2–O3", "group": "OH", "length_ang": 1.709, "bond_order": 0.7, "charge": -0.93, "hydrogen_bonds_accepted": 0, "angle_from_the_leaving_atom": 105}, {"atoms": "Si2–Si4", "group": "SiH₃", "length_ang": 2.369, "bond_order": 0.94, "charge": 0.29, "angle_from_the_leaving_atom": 102}], "highest_filled_eV": -8.387, "lowest_empty_eV": 0.977}, "etchant_with_its_waters": {"molecules": "C₂H₄O₃ + 3 H₂O", "highest_filled_eV": -11.032}}, "mechanism": "oxidation in one step", "lowest_path_found": [{"point": "the reactants' complex", "molecules": "C₂H₄O₃ + BSi₂H₈O⁻ + 3 H₂O", "free_energy_at_25_C_kJ_per_mol": {"ωB97M-V": 20.4, "PBE0-D3(BJ)": 16.3, "r²SCAN-D4": 17.6, "LC-ωPBE-D3(BJ)": 20.0, "ωB97M-V in C-PCM": 24.0}, "energy_without_thermal_terms_by_ωB97M-V_kJ_per_mol": -42.1, "centre": "Si2", "centre's_charge": 0.81, "centre's_neighbours": [{"atoms": "Si2–H5", "group": "H, which leaves", "length_ang": 1.511, "bond_order": 0.88, "charge": -0.21}, {"atoms": "Si2–B1", "group": "BH₃", "length_ang": 2.0, "bond_order": 1.02, "charge": -0.76, "angle_from_the_leaving_atom": 113}, {"atoms": "Si2–O3", "group": "OH", "length_ang": 1.705, "bond_order": 0.7, "charge": -0.89, "hydrogen_bonds_accepted": 1, "angle_from_the_leaving_atom": 105}, {"atoms": "Si2–Si4", "group": "SiH₃", "length_ang": 2.364, "bond_order": 0.96, "charge": 0.31, "angle_from_the_leaving_atom": 101}]}, {"point": "saddle 1", "what": "Between the two ends of its descents, Si2–O6 forms, H5–O6 forms, Si2–H5 breaks and O6–O7 breaks.", "unstable_mode_per_cm": "727i", "that_mode_mostly_changes": ["H5–O6"], "free_energy_at_25_C_kJ_per_mol": {"ωB97M-V": 104.4, "PBE0-D3(BJ)": 80.7, "r²SCAN-D4": 45.9, "LC-ωPBE-D3(BJ)": 125.8, "ωB97M-V in C-PCM": 106.5}, "energy_without_thermal_terms_by_ωB97M-V_kJ_per_mol": 48.4, "centre": "Si2", "centre's_charge": 0.85, "centre's_neighbours": [{"atoms": "Si2–H5", "group": "H, which leaves", "length_ang": 1.577, "bond_order": 0.67, "charge": -0.12}, {"atoms": "Si2–B1", "group": "BH₃", "length_ang": 1.991, "bond_order": 1.02, "charge": -0.72, "angle_from_the_leaving_atom": 113}, {"atoms": "Si2–O3", "group": "OH", "length_ang": 1.688, "bond_order": 0.73, "charge": -0.9, "hydrogen_bonds_accepted": 1, "angle_from_the_leaving_atom": 103}, {"atoms": "Si2–Si4", "group": "SiH₃", "length_ang": 2.37, "bond_order": 0.94, "charge": 0.32, "angle_from_the_leaving_atom": 98}, {"atoms": "Si2–O6", "group": "OH(O)", "length_ang": 3.007, "bond_order": 0.07, "charge": -0.41, "hydrogen_bonds_accepted": 0, "angle_from_the_leaving_atom": 17}], "other_changing_bonds": [{"atoms": "H5–O6", "length_ang": 1.563, "bond_order": 0.19}, {"atoms": "O6–O7", "length_ang": 1.695, "bond_order": 0.69}]}, {"point": "the products' complex", "molecules": "BSi₂H₈O₂⁻ + C₂H₄O₂ + 3 H₂O", "free_energy_at_25_C_kJ_per_mol": {"ωB97M-V": -425.4, "PBE0-D3(BJ)": -422.9, "r²SCAN-D4": -419.3, "LC-ωPBE-D3(BJ)": -427.6, "ωB97M-V in C-PCM": -427.8}, "energy_without_thermal_terms_by_ωB97M-V_kJ_per_mol": -488.0, "centre": "Si2", "centre's_charge": 1.15, "centre's_neighbours": [{"atoms": "Si2–H5", "group": "H(O), which leaves", "length_ang": 2.285, "bond_order": 0, "charge": 0.38}, {"atoms": "Si2–B1", "group": "BH₃", "length_ang": 1.985, "bond_order": 1.01, "charge": -0.78}, {"atoms": "Si2–O3", "group": "OH", "length_ang": 1.699, "bond_order": 0.7, "charge": -0.89, "hydrogen_bonds_accepted": 1}, {"atoms": "Si2–Si4", "group": "SiH₃", "length_ang": 2.372, "bond_order": 0.92, "charge": 0.28}, {"atoms": "Si2–O6", "group": "OH", "length_ang": 1.709, "bond_order": 0.69, "charge": -0.87, "hydrogen_bonds_accepted": 1}]}], "barrier": {"at_25_C_kJ_per_mol": {"ωB97M-V": 104.4, "PBE0-D3(BJ)": 80.7, "r²SCAN-D4": 45.9, "LC-ωPBE-D3(BJ)": 125.8, "ωB97M-V in C-PCM": 106.5}, "range_over_the_methods_kJ_per_mol": 79.9, "that_range_as_percent_of_ωB97M-V's_barrier": 77, "by_ωB97M-V_it_runs": "from the separate reactants to saddle 1", "its_parts_by_ωB97M-V_kJ_per_mol": {"energy_in_a_vacuum": -9.3, "the_continuum": 57.7, "zero_point_energy": 3.4, "thermal_enthalpy": -0.2, "minus_T_times_entropy": 52.8}, "the_same_rise_by_the_structures'_B3LYP-D4_kJ_per_mol": 72.8}, "rates": [{"celsius": 25, "barrier_by_ωB97M-V_kJ_per_mol": 104.4, "log10_of_the_rate_per_second_with_1_mol_per_L_of_etchant": {"ωB97M-V": -5.5, "PBE0-D3(BJ)": -1.4, "r²SCAN-D4": 4.8, "LC-ωPBE-D3(BJ)": -9.2, "ωB97M-V in C-PCM": -5.9}, "log10_of_the_dilute_rate_constant_from_the_separate_reactants_by_ωB97M-V_L_per_mol_s": -5.5}, {"celsius": 80, "barrier_by_ωB97M-V_kJ_per_mol": 114.5, "log10_of_the_rate_per_second_with_1_mol_per_L_of_etchant": {"ωB97M-V": -4.1, "PBE0-D3(BJ)": -0.6, "r²SCAN-D4": 4.6, "LC-ωPBE-D3(BJ)": -7.2, "ωB97M-V in C-PCM": -4.4}}], "net_reaction": {"about": "That bond's reaction with the neutral reagent, between separate molecules in the continuum with no explicit water, each at 1 mol/L but for water, which is pure. The path's own products may differ from these, as by taking up water. Against eight measured equilibria, ωB97M-V's net reactions are 28 kJ/mol (109%) too favourable for the four in which HF replaces a borate's OH, and 6 (47%) off on average for the rest.", "smiles": "CC(=O)OO + [BH3-][SiH](O)[SiH3] >> CC(=O)O + [BH3-][Si](O)(O)[SiH3]", "free_energy_at_25_C_kJ_per_mol": {"ωB97M-V": -436.1, "PBE0-D3(BJ)": -426.0, "r²SCAN-D4": -421.8, "LC-ωPBE-D3(BJ)": -437.2, "CCSD(T)": -443.8, "ωB97M-V in C-PCM": -430.4}, "energy_without_thermal_terms_by_ωB97M-V_kJ_per_mol": -446.6}, "other_saddles_or_held_points": {"about": "These are the structures' own B3LYP-D4 energies, with no thermal terms, above the reactants' complex. None is on the paths above.", "list": [{"between": ["the reactants' complex", "the products' complex"], "is_a_saddle": true, "energy_kJ_per_mol": 106.1, "changing_bonds_ang": ["Si–H 1.54", "Si–O 1.90", "O–H 1.02", "H–O 1.81", "O–O 1.65", "O–H 1.53"]}]}, "starts_in_the_search": 9844, "doubts": ["Some of these results are doubtful; see the notes after them."], "series": ["Si(SiH₃)(OH)R–H, in which what changes is the group R on the centre", "Si(BH₃⁻)(SiH₃)(OH)–H with each etchant"], "structures_ang": {"the separate cluster": ["B -1.675 -0.906 -0.537", "Si 0.063 -0.563 0.377", "O 1.298 -1.595 -0.196", "Si 0.897 1.643 0.146", "H -2.026 -2.075 -0.329", "H -1.552 -0.700 -1.750", "H -2.504 -0.122 -0.055", "H 0.059 -0.744 1.876", "H 2.170 -1.495 0.216", "H 0.012 2.647 0.812", "H 2.261 1.845 0.724", "H 0.996 2.065 -1.284"], "the reactants' complex": ["B -0.538 2.315 -1.376", "Si 0.975 1.837 -0.158", "O 1.661 0.293 -0.389", "Si 0.510 1.879 2.159", "H 2.139 2.796 -0.245", "O 0.336 -3.014 1.813", "O -0.746 -2.084 1.899", "C -1.301 -1.791 0.701", "C -2.454 -0.851 0.862", "O -0.888 -2.239 -0.350", "O -1.247 -0.658 -2.654", "O 1.481 -0.667 -2.945", "O 2.380 -1.463 1.459", "H -0.861 3.484 -1.129", "H -1.508 1.577 -1.170", "H -0.162 2.220 -2.550", "H 1.633 -0.069 -1.310", "H 1.642 1.395 3.009", "H 0.223 3.276 2.605", "H -0.676 1.065 2.549", "H 1.143 -2.399 1.699", "H -3.323 -1.275 0.337", "H -2.694 -0.665 1.915", "H -2.187 0.097 0.368", "H -1.293 0.238 -2.260", "H -1.256 -1.256 -1.878", "H 1.783 -1.584 -3.023", "H 0.492 -0.720 -2.953", "H 2.136 -0.787 0.763", "H 2.600 -0.950 2.252"], "saddle 1": ["B -1.310 -1.997 -2.642", "Si -1.398 -1.492 -0.718", "O -0.105 -2.046 0.216", "Si -3.382 -1.946 0.496", "H -1.358 0.068 -0.492", "O -0.480 1.314 -0.142", "O 0.443 2.697 0.186", "C 1.408 2.472 1.039", "C 2.186 3.722 1.377", "O 1.687 1.376 1.531", "O 0.053 -0.662 2.543", "O 2.359 -0.787 -0.283", "O 1.034 0.630 -2.236", "H -2.263 -1.455 -3.206", "H -0.240 -1.628 -3.140", "H -1.405 -3.227 -2.711", "H -0.069 -1.676 1.135", "H -3.695 -3.405 0.515", "H -4.554 -1.258 -0.118", "H -3.308 -1.503 1.918", "H 0.044 1.095 -0.978", "H 1.816 4.605 0.843", "H 2.117 3.884 2.464", "H 3.243 3.545 1.125", "H 0.592 0.078 2.187", "H 0.585 -1.037 3.262", "H 1.559 -1.348 -0.162", "H 2.234 -0.078 0.377", "H 1.660 0.122 -1.664", "H 0.546 -0.063 -2.721"], "the products' complex": ["B 0.556 -2.266 -2.277", "Si -0.416 -1.369 -0.798", "O 0.486 -1.332 0.642", "Si -2.551 -2.176 -0.154", "H -0.120 0.721 -1.674", "O -0.788 0.274 -1.091", "O -1.569 1.860 0.792", "C -1.295 1.521 2.035", "C -1.825 2.486 3.055", "O -0.669 0.503 2.334", "O 3.111 -0.693 0.429", "O 1.223 1.172 -2.686", "O 3.045 1.770 -0.728", "H 0.829 -3.424 -1.945", "H 1.600 -1.639 -2.510", "H -0.172 -2.269 -3.276", "H 0.108 -0.715 1.312", "H -3.520 -2.178 -1.290", "H -3.179 -1.367 0.934", "H -2.491 -3.581 0.347", "H -1.221 1.199 0.093", "H -2.925 2.509 2.990", "H -1.519 2.189 4.065", "H -1.462 3.501 2.830", "H 2.159 -0.955 0.538", "H 3.487 -0.727 1.322", "H 1.902 1.425 -2.010", "H 1.465 0.264 -2.938", "H 2.657 2.391 -0.093", "H 3.091 0.904 -0.246"]}, "notes_on_the_results": {"doubts": ["The structures' own method gives a barrier 32 kJ/mol lower, so ωB97M-V's own saddle may lie elsewhere."]}, "run_times": ["search by a learned potential (OrbMol-v2) plus a model of solvation, 2 runs (30 atoms): 356 to 952 s each on 32 vCPUs (AMD EPYC, Intel Xeon).", "convergence of saddles, with the descents to their ends, by B3LYP-D4 in C-PCM water, in PySCF, 2 runs (30 atoms): 1,035 to 1,118 s each on 8 vCPUs (AMD EPYC, Intel Xeon).", "relaxation of the lowest candidates by B3LYP-D4 in C-PCM water, in PySCF, 2 runs (30 atoms): 465 to 514 s each on 8 vCPUs (AMD EPYC).", "vibrations by B3LYP-D4 in C-PCM water, in PySCF, 3 runs (30 atoms): 550 to 693 s each on 32 vCPUs (AMD EPYC).", "def2-TZVPD single points in PySCF, in four functionals in SMD water, and in ωB97M-V also in C-PCM and a vacuum, 3 runs (30 atoms): 579 to 722 s each on 8 vCPUs (AMD EPYC).", "search by a learned potential (OrbMol-v2) plus a model of solvation, 4 runs (12 to 18 atoms): 16 to 634 s each on 16 vCPUs (AMD EPYC).", "relaxation of the lowest candidates by B3LYP-D4 in C-PCM water, in PySCF, 5 runs (8 to 18 atoms): 30 to 246 s each on 4 vCPUs (AMD EPYC, Intel Xeon).", "vibrations by B3LYP-D4 in C-PCM water, in PySCF, 4 runs (8 to 13 atoms): 50 to 182 s each on 4 vCPUs (AMD EPYC).", "vibrations by B3LYP-D4 in C-PCM water, in PySCF (18 atoms): 214 s on 16 vCPUs (AMD EPYC).", "search by a learned potential (OrbMol-v2) plus a model of solvation, 2 runs (8 to 9 atoms): 22 to 279 s each on 4 vCPUs (AMD EPYC).", "def2-TZVPD single points in PySCF, in four functionals in SMD water, and in ωB97M-V also in C-PCM and a vacuum, 5 runs (8 to 18 atoms): 44 to 325 s each on 4 vCPUs (AMD EPYC, Intel Xeon)."]}